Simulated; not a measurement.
{"material": "rutile TiO₂ with 1 La for Ti and 1 Ta for Ti in 16 formula units, in the lowest arrangement found, stress-free", "wanted": "its permittivity, soft modes and gap, as a capacitor's dielectric", "series": ["rutile TiO₂ with 1 M for Ti and 1 Ta for Ti in 16 formula units, in the lowest arrangement found, stress-free: M changes", "rutile TiO₂ with 1 La for Ti in 16 formula units, made neutral, in the lowest arrangement found, stress-free: what makes it neutral changes", "rutile TiO₂ with 1 La for Ti and 1 M for Ti in 16 formula units, in the lowest arrangement found, stress-free: M changes", "rutile TiO₂ with n times 1 La for Ti and 1 Ta for Ti, in the lowest arrangement found, stress-free: the share changes"], "method": "Plane-wave PAW DFT in VASP 6.6.1 (a patched build, r10), at 0 K and without spin, in a neutral periodic cell, Ti₁₄LaTaO₃₂. It has a cutoff of 600 eV, mostly the GW potentials, a correction for Pulay stress, and 8 k-points, moved a quarter of a step off Γ. The learned potential PET-MAD relaxed all 6 distinct arrangements of the added and missing atoms. It then searched for distortions from 190 shaken starts, and PBEsol relaxed its lowest 6 minima and went on from the lowest. The arrangements had two searches, of which the second and longer favoured symmetric ones, and replaced the first only if PBEsol put it 3 meV per formula unit lower. Each functional relaxed the atoms and the lattice itself, and went on downhill wherever a vibration at Γ was unstable, alone or with a strain, whose stiffness was taken from the learned potential. So only distortions with this cell's period were tried. Force constants are by central differences: along all 141 directions in PBEsol, and along the soft and polar ones (20 in r²SCAN+rVV10 and 29 in the LDA) in the others, with PBEsol's between the rest. Optical permittivities and Born charges are by perturbation theory, which VASP doesn't have for meta-GGAs. So each permittivity that is labelled r²SCAN+rVV10 has that functional's structure and forces, but PBEsol's optical part and Born charges on that structure. For fields of 1 MV/cm, the atoms are relaxed at fixed strain under the field's forces on their zero-field Born charges, with the symmetry that the field leaves. Gaps are on a finer mesh through Γ. A hybrid's is for the r²SCAN+rVV10 structure, as PBEsol's gap there plus the hybrid's change from it on a coarse mesh. The dielectric-dependent hybrid is PBE0 with its share of exact exchange set to 1 over PBEsol's mean optical permittivity there.", "definitions": "Permittivities are relative and at fixed strain, for one domain with classical ions at 0 K, and have no part from moving walls, hopping defects or carriers. a, b and c are the conventional axes of the ideal rutile structure, as this cell deforms them. Where it shears them, values along a, b and c are along the three perpendicular directions that lie nearest to them. A mean is a third of the trace. A numerical range is for every force constant being 0.1 eV/Å² stiffer or softer, and a permittivity is given as over a value where a direction that carries a dipole is too flat to resolve. The permittivity between two fields is the change in electric displacement over the change in field, each applied to the relaxed cell. An axis's soft mode is the lowest transverse vibration that gives at least a tenth of the ions' permittivity along it, or else the one that gives most. Where several give about a tenth, a slight change in the forces can change which that is. A negative frequency is an imaginary one. A polar distortion is one that allows a polarisation which the ions on their ideal sites wouldn't, and may be only a dopant's off-centring. Shifts are from the nearest ideal sites, less the anions' mean shift. Their polarisation has no part from the electrons, and includes that of the atoms that move around a dopant or vacancy, which isn't ferroelectricity. Space groups hold within 0.012 Å, and coordinations are Hoppe's effective ones. A cell's framework is the bonds of the cations on Ti's sites, up to 1.3 times each one's mean length. The cell counts as its phase while it keeps most of the ideal framework's bonds, gains few others, and keeps roughly its shape, so it may be tilted, distorted, or rebuilt around a dopant.", "known_errors": ["Against measurements, where the first method is judged by marks that were set beforehand. In these checks alone, a cell with any polar distortion counts as having a 1/ε of 0, since none of the measured crystals is ferroelectric.", "1/ε of rutile, anatase, SnO₂ and GeO₂ at room temperature, in r²SCAN+rVV10, PBEsol and the LDA: 7 values are off by a mean 27%, 31% and 21%, or with signs −23%, −31% and −19% (mark 20%). That misses.", "1/ε of rutile, titanates and BaZrO₃ under 50 K, in r²SCAN+rVV10, PBEsol and the LDA: 6 values are off by a mean 32%, 49% and 31%, or with signs −27%, −49% and −2.7% (mark 20%). That misses.", "1/ε between undoped oxides or their axes, in r²SCAN+rVV10, PBEsol and the LDA: 20 changes are off by 23%, 24% and 26% of their mean size (mark 50%); the sign is right in 20, 20 and 20 of 20 (mark 80%). That passes. Scored again afterwards, with each polar cell's own permittivity: 20 changes are off by 24%, 26% and 26% of their mean size; the sign is right in 20, 19 and 20 of 20.", "1/ε with doping or alloying, in rutile, perovskites and MgO, where Al in rutile has only a sign, in r²SCAN+rVV10, PBEsol and the LDA: 7 changes are off by 132%, 122% and 136% of their mean size (mark 50%); the sign is right in 8, 5 and 7 of 10 (mark 80%). That misses. Scored again afterwards, with each polar cell's own permittivity: 7 changes are off by 62%, 72% and 63% of their mean size; the sign is right in 8, 6 and 7 of 10.", "SrTiO₃'s permittivity between ±1 MV/cm at room temperature, from a fit that is probably extrapolated, and which of two directions in rutile a field lowers more, in r²SCAN+rVV10, PBEsol and the LDA: 1 value is off by 39%, 54% and 17%, or with signs 39%, 54% and 17% (mark 30%); the sign is right in 1, 1 and 1 of 1 (mark 100%). That misses.", "Undoped oxides' soft modes at room temperature, in r²SCAN+rVV10, PBEsol and the LDA: 11 values are off by a mean 17%, 27% and 15%, or with signs −14%, −27% and −9% (mark 15%). That misses.", "Undoped oxides' lattice constants at room temperature, in r²SCAN+rVV10, PBEsol and the LDA: 12 values are off by a mean 0.2%, 0.3% and 1.2%, or with signs −0.2%, −0.3% and −1.2% (mark 0.5%). That passes.", "Undoped oxides' optical permittivity, which for the first method is PBEsol's on its structure, in r²SCAN+rVV10, PBEsol and the LDA: 7 values are off by a mean 15%, 16% and 15%, or with signs 15%, 16% and 15% (mark 10%). That misses.", "Undoped oxides' gaps, mostly optical ones, in HSE06, the dielectric-dependent hybrid, r²SCAN+rVV10, PBEsol and the LDA: 18 values are off by a mean 8%, 6%, 29%, 42% and 40%, or with signs −2.6%, 3.0%, −29%, −42% and −40% (mark 10%); 11 changes are off by 38%, 20%, 38%, 48% and 43% of their mean size (mark 50%); the sign is right in 10, 11, 10, 9 and 10 of 11 (mark 80%). That passes.", "Undoped rutile TiO₂ is much too soft here. Its permittivity in r²SCAN+rVV10 is about 270 along a and 440 along c, against a measured 90 and 167 at room temperature, and 115 and 251 at 4 K (Samara and Peercy). So it probably turns polar too readily with strain or dopants. In PBEsol even the stress-free crystal distorts, by its vibration at (½, ½, ¼), which the real one doesn't.", "A ferroelectric cell's permittivity is that of one frozen domain. So a dopant or strain that makes it more polar can lower it here, and yet raise it at room temperature, by bringing the Curie point nearer. No such permittivity has a check against measurements.", "A finer k-mesh moved a soft mode's force constant by up to 0.1 eV/Å² in rutile, anatase and SrTiO₃, which is about 3% of a permittivity of 100, and 30% of one of 1,000. Equivalent axes can differ by as much. Four cases were repeated whole on finer meshes, which moved their gaps by under 1%.", "In the first 63 repeats in Quantum ESPRESSO, with other potentials, PBEsol's 1/ε differed by a median 3%. Soft crystals differed more: KTaO₃'s permittivity was about 330 here and 2,500 there, and BaO's 109 and 75.", "A doped cell is one arrangement, and not an average over them. So the arrangement, and the cell's shape, can decide the sign of a change, and of a trend with the share.", "The learned potential slightly favours polar forms. Of the first 135 cells that were searched again from another seed, two ended lower, by 1 and 4 meV per formula unit. "], "doubts": ["Some of these results are doubtful; see the notes after them."], "static_permittivity_along_a_b_c": {"r²SCAN+rVV10": [102, 109, 187], "PBEsol": [113, 120, 198], "LDA": [96.6, 104, 191]}, "mean_static_permittivity": {"r²SCAN+rVV10": 132, "PBEsol": 144, "LDA": 131}, "principal_static_permittivities": {"r²SCAN+rVV10": [60.4, 149, 188], "PBEsol": [56.5, 174, 201], "LDA": [66.6, 133, 192]}, "optical_permittivity_along_a_b_c": {"PBEsol on the r²SCAN+rVV10 structure": [6.67, 6.75, 7.88], "PBEsol": [6.56, 6.65, 7.8], "LDA": [6.84, 6.92, 8.02]}, "along c (the most polarisable axis in PBEsol)": {"static_permittivity's_numerical_range": {"r²SCAN+rVV10": [174, 202], "PBEsol": [183, 217], "LDA": [180, 206]}, "permittivity_between_fields_of_±1_MV_per_cm": {"r²SCAN+rVV10": 183, "PBEsol": 195, "LDA": 194}, "polarisation_gained_in_each_field_uC_per_cm2": {"r²SCAN+rVV10": [14.82, 17.47], "PBEsol": [15.49, 18.82], "LDA": [15.91, 18.28]}, "energy_stored_in_each_field_J_per_cm3": {"r²SCAN+rVV10": [7.14, 8.89], "PBEsol": [7.45, 9.52], "LDA": [7.8, 9.37]}}, "soft_mode_along_a_b_c_per_cm": {"r²SCAN+rVV10": [96, 96, 66], "PBEsol": [85, 83, 63], "LDA": [146, 106, 69]}, "its_share_of_the_ions'_permittivity": {"r²SCAN+rVV10": [0.12, 0.21, 0.2], "PBEsol": [0.13, 0.17, 0.22], "LDA": [0.12, 0.21, 0.18]}, "the_cell's_lowest_and_highest_optical_vibration_per_cm": {"PBEsol": [57, 820]}, "gap_eV": {"r²SCAN+rVV10": 2.35, "PBEsol": 2.03, "LDA": 1.92, "HSE06": 3.54, "dielectric-dependent hybrid": 3.27}, "dielectric-dependent_hybrid's_share_of_exact_exchange": 0.141, "space_group": {"r²SCAN+rVV10": "P1, with a polar distortion", "PBEsol": "P1, with a polar distortion", "LDA": "P1, with a polar distortion"}, "a_b_c_A": {"r²SCAN+rVV10": [4.634, 4.647, 3.023], "PBEsol": [4.644, 4.658, 3.014], "LDA": [4.591, 4.606, 2.99]}, "angles_deg": {"r²SCAN+rVV10": [89.8, 89.9, 88.8], "PBEsol": [89.7, 89.8, 88.5], "LDA": [89.9, 89.9, 89.1]}, "volume_per_formula_unit_A3": {"r²SCAN+rVV10": 32.54, "PBEsol": 32.59, "LDA": 31.61}, "mean_polar_shift_of_Ti_along_a_b_c_A": {"r²SCAN+rVV10": [0.088, 0.055, 0.017], "PBEsol": [0.097, 0.067, 0.028], "LDA": [0.077, 0.042, 0.011]}, "polarisation_of_the_ions'_shifts_by_formal_charges_uC_per_cm2": {"r²SCAN+rVV10": 18.3, "PBEsol": 21.1, "LDA": 16.0}, "what_explains_them_in_r²SCAN+rVV10": {"by_element": {"Ti": {"mean_bond_A": 1.949, "shortest_bond_A": 1.834, "coordination": 5.6, "largest_shift_A": 0.24, "mean_PBEsol_born_charge_along_a_b_c_e": [5.82, 5.92, 7.09]}, "Ta": {"mean_bond_A": 1.98, "shortest_bond_A": 1.904, "coordination": 5.9, "largest_shift_A": 0.13, "mean_PBEsol_born_charge_along_a_b_c_e": [6.95, 6.96, 8.86]}, "La": {"mean_bond_A": 2.311, "shortest_bond_A": 2.247, "coordination": 6.1, "largest_shift_A": 0.38, "mean_PBEsol_born_charge_along_a_b_c_e": [4.21, 4.47, 5.35]}, "O": {"largest_shift_A": 0.5, "mean_PBEsol_born_charge_along_a_b_c_e": [-2.9, -2.95, -3.54]}}, "framework's_bonds": {"ideal": 96, "lost": 0, "new": 1}, "valence_edge": {"over_the_mean_potential_at_the_oxygen_cores_eV": 122.72, "elements'_shares": {"O": 0.98}}, "conduction_edge": {"over_the_mean_potential_at_the_oxygen_cores_eV": 125.07, "elements'_shares": {"Ti": 0.92, "O": 0.05}}}, "changes": {"from": "rutile TiO₂, stress-free", "1000 over the mean static permittivity": {"r²SCAN+rVV10": 4.4, "PBEsol": 4.8, "LDA": 3.6, "methods_agree_on_the_sign": "yes"}, "the permittivity between fields of ±1 MV/cm along the most polarisable axis": {"r²SCAN+rVV10": -121.0, "PBEsol": -220.0, "LDA": -78.0, "methods_agree_on_the_sign": "yes"}, "the gap, in eV": {"r²SCAN+rVV10": 0.14, "PBEsol": 0.16, "LDA": 0.08, "HSE06": 0.14, "dielectric-dependent hybrid": 0.27, "methods_agree_on_the_sign": "yes"}}, "r²SCAN+rVV10_structure": {"cell_A": [[4.688, 4.705, 6.058], [4.676, 4.687, -6.034], [-4.591, 4.59, -6.044]], "fractional_positions": {"Ti": "0.1319 0.3822 0.9892; 0.0098 0.0099 0.9984; 0.3741 0.1405 0.9828; 0.9855 0.5018 0.5010; 0.4019 0.6246 0.5074; 0.6336 0.3655 0.5088; 0.5099 0.9941 0.5012; 0.8757 0.1175 0.5085; 0.2669 0.7567 0.0129; 0.6240 0.8892 0.9839; 0.5153 0.5039 0.0102; 0.8726 0.6418 0.9898; 0.7613 0.2624 0.0024; 0.7409 0.7601 0.4825", "Ta": "0.1249 0.8554 0.5073", "La": "0.2233 0.2812 0.4449", "O": "0.0834 0.0771 0.5113; 0.2017 0.2898 0.6994; 0.4894 0.0064 0.6981; 0.9686 0.5176 0.2791; 0.1060 0.5726 0.0354; 0.2992 0.1931 0.2810; 0.1447 0.1516 0.9910; 0.3439 0.3507 0.9902; 0.5854 0.1034 0.9834; 0.0274 0.9599 0.8138; 0.2725 0.7137 0.8141; 0.1515 0.6425 0.5065; 0.3461 0.8417 0.5087; 0.5381 0.4731 0.8119; 0.2285 0.7769 0.2018; 0.4293 0.4114 0.5169; 0.6044 0.6001 0.5012; 0.7834 0.2243 0.8123; 0.4764 0.5252 0.2015; 0.6539 0.1495 0.5075; 0.8486 0.3375 0.5094; 0.7209 0.2734 0.1998; 0.9718 0.0218 0.1993; 0.7261 0.7690 0.6976; 0.9658 0.5307 0.6979; 0.5285 0.9693 0.2993; 0.3952 0.9058 0.9900; 0.7669 0.7307 0.2991; 0.6391 0.6564 0.9910; 0.8401 0.8538 0.9912; 0.9148 0.3884 0.0269; 0.8966 0.8959 0.5020"}}, "notes_on_the_results": {"doubts": ["The rutile cell is partly rebuilt, since its framework has 1 bond that the ideal phase lacks.", "In r²SCAN+rVV10, PBEsol and the LDA the cell is polar, so its permittivity may be a frozen ferroelectric's, and far from that at room temperature."]}, "run_times": ["a search with the learned potential PET-MAD, 3 runs (48 atoms): 229 to 336 s each on 16 vCPUs (AMD EPYC).", "a search with the learned potential PET-MAD, 3 runs (48 atoms): 306 to 509 s each on 32 vCPUs (AMD EPYC).", "PBEsol relaxation in VASP, 21 runs (48 atoms): 109 to 1,291 s each on 32 vCPUs (AMD EPYC, Intel Xeon).", "PBEsol forces on displaced atoms in VASP, 30 runs (48 atoms): 1,273 to 4,309 s each on 32 vCPUs (AMD EPYC, Intel Xeon).", "r²SCAN+rVV10 relaxation in VASP, 5 runs (48 atoms): 714 to 1,695 s each on 32 vCPUs (AMD EPYC, Intel Xeon).", "PBEsol permittivity and Born charges by perturbation theory in VASP, 3 runs (48 atoms): 2,439 to 7,185 s each on 32 vCPUs (AMD EPYC, Intel Xeon).", "r²SCAN+rVV10 forces on displaced atoms in VASP, 15 runs (48 atoms): 846 to 2,835 s each on 32 vCPUs (AMD EPYC, Intel Xeon).", "r²SCAN+rVV10 relaxation under constant forces in VASP, 5 runs (48 atoms): 1,987 to 3,078 s each on 32 vCPUs (AMD EPYC, Intel Xeon).", "r²SCAN+rVV10 levels on a fine mesh in VASP (48 atoms): 1,661 s on 32 vCPUs (AMD EPYC).", "PBEsol relaxation under constant forces in VASP, 2 runs (48 atoms): 802 to 1,190 s each on 32 vCPUs (AMD EPYC, Intel Xeon).", "PBEsol levels on a fine mesh in VASP, 4 runs (48 atoms): 814 to 1,546 s each on 32 vCPUs (AMD EPYC, Intel Xeon).", "LDA relaxation in VASP, 3 runs (48 atoms): 422 to 1,139 s each on 32 vCPUs (AMD EPYC, Intel Xeon).", "LDA forces on displaced atoms in VASP, 12 runs (48 atoms): 261 to 1,887 s each on 32 vCPUs (AMD EPYC, Intel Xeon).", "LDA permittivity and Born charges by perturbation theory in VASP (48 atoms): 2,742 s on 32 vCPUs (AMD EPYC).", "LDA relaxation under constant forces in VASP, 3 runs (48 atoms): 286 to 1,336 s each on 32 vCPUs (AMD EPYC, Intel Xeon).", "LDA levels on a fine mesh in VASP (48 atoms): 1,363 s on 32 vCPUs (AMD EPYC).", "HSE06 single point in VASP, 3 runs (48 atoms): 4,103 to 8,133 s each on 32 vCPUs (AMD EPYC).", "dielectric-dependent hybrid single point in VASP (48 atoms): 3,348 s on 32 vCPUs (AMD EPYC)."]}